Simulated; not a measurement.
{"formula": "GaTe", "space_group": "R3m", "property": "one free layer's structure and bands, and the energy to peel it off the crystal", "method": {"name": "r²SCAN+rVV10, with HSE06 for the gap that is marked so", "program": "dft", "known_error": "In our tests its exfoliation energies lay within the wide scatter of measurements for three crystals and 35% under the one measurement for a fourth, the gaps of 11 monolayers were on average a fifth narrower than tunnelling spectra give on a substrate (which itself narrows them), and the ionisation energies of three dichalcogenides were within 0.15 eV of the usual values on a substrate, so that with the narrow gaps their affinities came out 0.4 to 0.6 eV too large, while wide-gap BN's ionisation energy was 1.5 eV too small. Those tests were all without HSE06."}, "notes": ["Here k is in the reciprocal vectors of the layer's cell.", "The layer's other figures leave out spin–orbit coupling.", "The shortest contact between the crystal's layers is Te–Te.", "The layer was relaxed with about 14 Å of vacuum between its images, keeping its symmetry, and wasn't tested for distortions or unstable vibrations. Its cell is converged to about 0.3% by its stress, with any steps made between relaxations in fixed cells.", "The space group and the ground state are the bulk crystal's, as are the sizes of the errors in the later notes, though their warnings about the method hold for the layer too.", "The remaining notes are on the crystal's structure and ground state.", "Without spin–orbit coupling, a narrow gap in r²SCAN+rVV10 of a compound of Sb, Te, Hg or Tl can be too wide as well as too narrow."], "caution": "Some of these results are doubtful; see the notes after them.", "values": {"exfoliation_energy_meV_per_Å2": 14.8, "exfoliation_energy_meV_per_atom": 53, "layer_band_gap_eV": 1.85, "layer_gap_is_direct": false, "layer_least_direct_gap_eV": 2.38, "layer_valence_top_at": "a point near k = (0.07, 0.03)", "layer_conduction_bottom_at": "M", "layer_band_gap_hse06_eV": 2.25, "layer_band_gap_with_spin_orbit_eV": 1.71, "layer_ionisation_energy_eV": 5.53, "layer_electron_affinity_eV": 3.69, "layer_magnetic_order": "none", "layer_thickness_between_outermost_nuclei_Å": 4.95, "layer_strain_when_freed_percent": -0.2, "layer_spacing_in_the_crystal_Å": 8.46, "shortest_contact_between_layers_Å": 4.23}, "structure": {"free_layer": {"layer_group_in_its_standard_setting": "p-6m2", "cell": {"a": 4.064, "b": 4.064, "gamma": 120.0}, "columns": ["element", "x", "y", "height_Å"], "atoms": [["Ga", 0.6667, 0.3333, -1.213], ["Ga", 0.6667, 0.3333, 1.213], ["Te", 0.0, 0.0, -2.473], ["Te", 0.0, 0.0, 2.473]], "relaxed_in": "r²SCAN+rVV10"}, "bulk_crystal": {"cell": {"a": 4.071, "c": 25.381}, "sites": [["Ga", "3a", 0, 0, 0], ["Ga", "3a", 0, 0, 0.0956], ["Te", "3a", 0, 0, 0.2839], ["Te", "3a", 0, 0, 0.4785]], "relaxed_in": "r²SCAN+rVV10", "starting_structure": "a calculated one from the Alexandria database"}}, "ground_state": {"method": "r²SCAN+rVV10", "program": "dft", "energy_above_hull_meV_per_atom": 0, "magnetic_order": "none"}, "notes_on_the_results": {"notes": ["Where the edges lie is less sure than the gap, since other valleys may come close.", "In HSE06, by the DFT code, at the same positions and without spin–orbit coupling, the layer's gap is 2.25 eV, indirect by 0.49 eV. The crystal's gap in HSE06 is 0.98 eV.", "In the DFT code's r²SCAN+rVV10, the layer's gap is 1.71 eV with spin–orbit coupling and 1.85 eV without."]}, "run_times": {"this_property": ["r²SCAN+rVV10 single point, 5 runs (4 atoms): from 6 s (36 k-points, cell with vacuum) to 19 s (320 k-points) on 4 vCPUs (AMD EPYC), summing to 55 s.", "r²SCAN+rVV10 relaxation in a fixed cell, 3 runs (4 atoms, 64 k-points, cell with vacuum): from 7 s (2 steps) to 12 s (5 steps) on 4 vCPUs (AMD EPYC), summing to 30 s.", "r²SCAN+rVV10 single point with band energies, 4 runs (4 atoms, 36 k-points, cell with vacuum): from 12 s (bands at 38 k-points) to 15 s (bands at 47 k-points) on 4 vCPUs (AMD EPYC), summing to 55 s.", "HSE06 single point with band energies, 2 runs (4 atoms): 24 s (72 k-points, bands at 1 k-point, cell with vacuum) and 25 s (196 k-points, bands at 3 k-points) on 16 vCPUs (AMD EPYC).", "r²SCAN+rVV10+SOC single point with band energies (4 atoms, 50 k-points, bands at 12 k-points, cell with vacuum): 21 s on 4 vCPUs (AMD EPYC).", "r²SCAN+rVV10+SOC single point with band energies (4 atoms, 50 k-points, with a search for the band edges over many further k-points, cell with vacuum): 7 s on 16 vCPUs (AMD EPYC).", "Together these used 26 vCPU-minutes."]}}